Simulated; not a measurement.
{"formula": "CaHfAs2", "space_group": "R-3m", "property": "relaxed structure and formation energy", "method": {"name": "r²SCAN", "program": "dft", "known_error": "On compounds other than oxides and halides in our tests, it missed measured formation enthalpies by 0.06 eV per atom and volumes by 1.6% on average. Its competing phases and elements may have used any of our builds. Put on one zero, their energies agreed within 0.13 meV per atom in nine of ten, but about one magnetic run in fifty ended in another state."}, "notes": ["A learned potential took the relaxation's first steps, and DFT finished it. No distortion of lower symmetry was looked for, except any that an order of spins or orbitals brings, so the crystal may be unstable against one.", "The values with spin–orbit coupling rest on a further run, with no atom moved. All the others leave it out.", "The hull is built from a list of measured and predicted phases of these elements, in the same method. Most of those were relaxed by a learned potential and then loosely by DFT, which in a few left the potential's cell as it was.", "In our tests the cohesive energies of 22 transition metals missed by 0.4 eV per atom on average, and a compound carries its elements' errors in proportion.", "The states at the Fermi level are averaged over about 0.1 eV.", "The formation energy is relative to fcc Ca, hcp Hf and black As (not its usual form).", "Our list of phases has no other structure of this formula, so none was compared."], "structure": {"cell": {"a": 3.941, "c": 20.302}, "sites": [["Ca", "3a", 0, 0, 0], ["Hf", "3b", 0, 0, 0.5], ["As", "6c", 0, 0, 0.2413]], "relaxed_in": "r²SCAN", "before_relaxation": {"source": "a calculated one from the Alexandria database", "space_group": "R-3m", "cell": {"a": 3.948, "c": 20.403}, "sites": [["Ca", "3a", 0, 0, 0], ["Hf", "3b", 0, 0, 0.5], ["As", "6c", 0, 0, 0.2414]]}}, "values": {"formation_energy_eV_per_atom": -1.358, "energy_above_hull_meV_per_atom": 0, "cohesive_energy_eV_per_atom": 4.9, "band_gap_eV": 0.0, "states_at_fermi_level_per_eV_per_atom": 0.11, "unenhanced_sommerfeld_coefficient_mJ_per_K2_per_mol_of_atoms": 0.25, "density_g_per_cm3": 6.72, "volume_Å3_per_atom": 22.75, "magnetic_order": "none", "formation_energy_with_spin_orbit_eV_per_atom": -1.358, "band_gap_with_spin_orbit_eV": 0.0, "states_at_fermi_level_with_spin_orbit_per_eV_per_atom": 0.11, "dimensions_of_bonding": 3, "is_polar": false, "nearest_neighbours_Å": {"Hf–As": 2.73, "Ca–As": 2.94}, "neighbours": {"Ca": "6 As at 2.94 Å [CaAs₆ octahedron, angles 84 to 96°]", "Hf": "6 As at 2.73 Å [HfAs₆ octahedron]", "As": "3 Hf at 2.73 Å and 3 Ca at 2.94 Å"}, "shortest_distances_of_other_pairs_Å": {"Ca–Ca": 3.94, "Hf–Hf": 3.94}, "lowest_mixture_of_other_formulas": [{"formula": "CaAs", "space_group": "P-62m", "share_of_atoms": 0.5, "formation_energy_eV_per_atom": -1.288, "structure_is_from": "the Materials Project"}, {"formula": "HfAs", "space_group": "P6_3/mmc", "share_of_atoms": 0.5, "formation_energy_eV_per_atom": -1.151, "structure_is_from": "the Materials Project"}], "energy_above_that_mixture_meV_per_atom": -138}, "notes_on_the_results": {"notes": ["Through its 6 As, Ca shares edges with 6 Ca and 6 Hf, and corners with 6 Hf. Through its 6 As, Hf shares edges with 6 Ca and 6 Hf, and corners with 6 Ca.", "The relaxed crystal is itself among the listed phases, one from Alexandria.", "No moments survive from a start with parallel spins.", "Its electrons could fill whole bands, but these overlap the next by at least 0.79 eV."]}, "run_times": {"relaxation_and_ground_state": ["The learned potential PET-MAD, first guess at the structure, which DFT may not use (4 atoms): 12 s on 4 vCPUs (Intel Xeon).", "r²SCAN single point, 3 runs (4 atoms): from 5 s (108 k-points, spin-polarised) to 11 s (392 k-points, spin-polarised, light settings) on 4 vCPUs (Intel Xeon), summing to 21 s.", "r²SCAN relaxation, 2 runs (4 atoms, 4 steps): 7 s (500 k-points) and 32 s (2,704 k-points) on 4 vCPUs (Intel Xeon 6975P-C).", "r²SCAN single point with band energies (4 atoms, 500 k-points, bands at 266 k-points): 6 s on 4 vCPUs (Intel Xeon 6975P-C).", "r²SCAN single point with density of states (4 atoms, 1,728 k-points): 19 s on 4 vCPUs (Intel Xeon Platinum 8488C).", "r²SCAN+SOC single point with density of states (4 atoms, 1,728 k-points): 50 s on 4 vCPUs (Intel Xeon Platinum 8488C).", "Together these used 9.8 vCPU-minutes."]}}